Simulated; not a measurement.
{"series": "HfO2 with n Mg on cation sites and n anion vacancies, in a cell of 32 formula units, as a (111) film at +2% strain", "what_changes": "the number n", "about": "These values are gathered from the members' own records, and the series may have further members that aren't given here. A pair of members is compared in the methods that have both. The methods disagree on it if two put it in opposite orders, each by more than any stated margin, and it's otherwise too close to tell if one is within that margin. Signs are counted likewise. A percentage is null where the mean size is within the margin. Agreement between methods doesn't show that they're right.", "quantities": [{"quantity": "the monoclinic (P2₁/c) phase's energy over that of the polar phase in the film's named orientation, in meV per formula unit"}, {"quantity": "the tetragonal (P4₂/nmc) phase's energy over that of the polar phase in the film's named orientation, in meV per formula unit"}, {"quantity": "the best-oriented polar phase's energy over that of the polar phase in the film's named orientation, in meV per formula unit"}, {"quantity": "the polar phase's gap, in eV", "methods_and_checks": ["DFT, from structures that the learned potential PET-MAD proposed. Each semilocal functional has its own relaxations, and any other method is a single point on those of r²SCAN+rVV10. A film is a bulk cell, strained from its own composition's stress-free polar phase. The gap counts a defect's level. The nearest checks against measurements follow. The HSE06 gap, against a film of Hf0.5Zr0.5O2: 6% too high on 1 value (mark 10%). This met our marks."], "agreement": {"margin": 0.03, "all methods": {"on_each_pair's_order": {"agree": 3, "disagree": 0}}}}, {"quantity": "the barrier to uniform reversal by the tetragonal structure, in meV per formula unit"}, {"quantity": "the barrier to uniform reversal across the cation planes, in meV per formula unit"}, {"quantity": "the barrier on the lowest free path found, in meV per formula unit"}, {"quantity": "the polarisation that reverses by the tetragonal structure, in μC/cm²", "methods_and_checks": ["DFT, from structures that the learned potential PET-MAD proposed. Each semilocal functional has its own relaxations, and any other method is a single point on those of r²SCAN+rVV10. A film is a bulk cell, strained from its own composition's stress-free polar phase. The nearest checks against measurements follow, for r²SCAN+rVV10. The polarisation by the tetragonal route, against spontaneous ones inferred from Y-doped HfO2 films: 12% off on 3 values (mark 20%). This met our marks. That polarisation, against √3 times the remanent one of (111) HfO2 films with Ce, Y or Zr: 2.1 times as large on 5 values (mark 20%); the changes are 46% off; 2 of 2 go the right way. This missed our marks. A remanent value counts only the part of a film that is polar and switches."], "agreement": {"margin": 0.3, "all methods": {"on_each_pair's_order": {"agree": 3, "disagree": 0}}}}, {"quantity": "the polarisation that reverses across the cation planes, in μC/cm²", "methods_and_checks": ["DFT, from structures that the learned potential PET-MAD proposed. Each semilocal functional has its own relaxations, and any other method is a single point on those of r²SCAN+rVV10. A film is a bulk cell, strained from its own composition's stress-free polar phase. The nearest checks against measurements follow, for r²SCAN+rVV10. The polarisation by the tetragonal route, against spontaneous ones inferred from Y-doped HfO2 films: 12% off on 3 values (mark 20%). This met our marks. That polarisation, against √3 times the remanent one of (111) HfO2 films with Ce, Y or Zr: 2.1 times as large on 5 values (mark 20%); the changes are 46% off; 2 of 2 go the right way. This missed our marks. A remanent value counts only the part of a film that is polar and switches."], "agreement": {"margin": 0.3, "all methods": {"on_each_pair's_order": {"agree": 2, "disagree": 0}}}}]}